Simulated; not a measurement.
{"formula": "La4SiSbN", "space_group": "Cmcm", "property": "electric field gradients and quadrupole couplings", "method": {"name": "r²SCAN+rVV10", "program": "dft", "known_error": "In our tests on 74 crystals, none a known magnet or with a U, 83 quadrupole couplings lay typically 10% from the measured ones, but small ones can be far off, and in four salts with nearly degenerate d orbitals Fe's Mössbauer splittings were mostly 1.6 to 3 times too large."}, "notes": ["The gradients are for atoms at rest. Vzz is the tensor's principal value of largest size. A coupling is the size of eQVzz/h, for the isotope's tabulated quadrupole moment Q (Stone, IAEA, INDC(NDS)-0833, 2021). A site's number counts its element's sites in the structure's order.", "Spin–orbit coupling is left out, which can move the gradients at and beside Sb. In our tests it moved some heavy elements' by next to nothing, and Bi's in Bi₂Se₃ by over half.", "The gradients are those of the magnetic state, whose order, uneven filling of the orbitals or slight distortion can give a site a gradient or an asymmetry that the structure's symmetry forbids. Where it makes a site's atoms differ, the largest is given. An NQR line leaves out the hyperfine field of that order, which would split it.", "The remaining notes are on the crystal's structure and ground state.", "r²SCAN+rVV10 can give a metal moments that are too large, or that the real one lacks, and can choose the wrong order."], "caution": "Some of these results are doubtful; see the notes after them.", "structure": {"cell": {"a": 6.796, "b": 17.285, "c": 6.779}, "sites": [["La", "4c", 0, 0.0661, 0.25], ["La", "4c", 0, 0.4176, 0.25], ["La", "8d", 0.25, 0.25, 0], ["Si", "4c", 0, 0.8858, 0.25], ["Sb", "4c", 0, 0.6098, 0.25], ["N", "4c", 0, 0.2792, 0.25]], "relaxed_in": "r²SCAN+rVV10", "starting_structure": "a calculated one from the Alexandria database"}, "values": {"sites": {"La1": {"Vzz_1e21_V_per_m2": -3.08, "asymmetry": 0.71, "isotope": "139La", "quadrupole_coupling_size_MHz": 15.3, "highest_NQR_line_MHz": 3.11}, "La2": {"Vzz_1e21_V_per_m2": -15.7, "asymmetry": 0.23, "isotope": "139La", "quadrupole_coupling_size_MHz": 78.3, "highest_NQR_line_MHz": 16.7}, "La3": {"Vzz_1e21_V_per_m2": -31.0, "asymmetry": 0.4, "isotope": "139La", "quadrupole_coupling_size_MHz": 154, "highest_NQR_line_MHz": 32.5}, "Si": {"Vzz_1e21_V_per_m2": -1.5, "asymmetry": 0.62}, "Sb": {"Vzz_1e21_V_per_m2": 5.15, "asymmetry": 0.48, "Vzz_axis": "along a", "isotope": "121Sb", "quadrupole_coupling_size_MHz": 67.6, "highest_NQR_line_MHz": 19.5}, "N": {"Vzz_1e21_V_per_m2": 2.96, "asymmetry": 0.11, "isotope": "14N", "quadrupole_coupling_size_MHz": 1.46, "highest_NQR_line_MHz": 1.14}}}, "ground_state": {"method": "r²SCAN+rVV10", "program": "dft", "energy_above_hull_meV_per_atom": 76, "magnetic_order": "ferromagnetic"}, "notes_on_the_results": {"notes": ["By Löwdin's projections, Sb's p orbital along the axis of Vzz holds 1.28 electrons, and the two across it 1.30 each on average. These counts move charge from anions to cations, so they compare only between sites with like neighbours, and to about 0.03 electron. In our tests an imbalance of under 0.2 electron followed the gradient poorly.", "At La1, La2, La3, Si and N, a coarser mesh of k-points may change the gradient by up to a quarter, or by 0.04 × 10²¹ V/m² where it is small."]}, "run_times": {"this_property": ["r²SCAN+rVV10 single point with electric field gradients, 2 runs (14 atoms, spin-polarised): 56 s (216 k-points) and 2.0 min (504 k-points) on 16 vCPUs (AMD EPYC).", "r²SCAN+rVV10 single point (14 atoms, 216 k-points, spin-polarised): 94 s on 16 vCPUs (Intel Xeon).", "Together these used 71 vCPU-minutes."]}}